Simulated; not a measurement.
{"material": "amorphous SiO₂/largely crystalline HfO₂ with an oxide layer of 75% Ac and 25% Lu", "family": "dipole layers between amorphous silica and largely crystalline hafnia", "design": {"dopant": "Ac", "codopant": "Lu", "share": 25}, "added_cations_1e14_per_cm2": {"Ac": 5.44, "Lu": 1.81}, "method": "Learned potentials made this structure. NEP89 quenched the two films, and PET-MAD relaxed them, and then, with every mass set to 25 u, melted the middle of the stack at 5000 K, held it at 3200 K for 4.5 ps, cooled it to 1400 K in 9 ps and then to 100 K, and relaxed it. r²SCAN at 500 eV (PAW, Γ point, dipole correction) then relaxed it for up to 12 steps, towards 0.12 eV/Å. Atoms tagged 0 stayed where the potentials put them, and those tagged 2 moved as one body. The undoped stacks' and crystalline oxides' values were calculated beforehand in the DFT code, with the same PAW files. A threshold shift is the vacuum step of a blank, which is the same stack with a layer of HfO₂, less this stack's.", "check_against_measurements": "This method missed its check: for six elements, differences between mean shifts were 0.32 V off, where 0.25 was allowed and predicting no change gives 0.44. That supports a large change's direction, and not its size. The other quantities are unchecked. No measured shift was compared for Ac. No measured shift was compared for Lu.", "limits": "There is no silicon channel, gate metal or fixed charge, and the layer was put at the interface by hand. The potentials have no explicit long-range electrostatics. PET-MAD's energies favour large dipoles more than r²SCAN's do, so it probably exaggerates differences between layers. The slab's free faces can set its gap. The melt's height is fixed by an assumed volume for each oxide, which the added thickness mostly repeats.", "note": "This is one small glass. Its step scatters from glass to glass by 0.6 to 1.2 V, depending on the layer, so only the mean of many is a prediction. A state's shares are as the DFT code divides it among the atoms, and another division would give other shares.", "zero_of_the_shifts": "The blank only adds HfO₂ to HfO₂, which should shift nothing, yet its vacuum step lies 0.26 ± 0.05 V from that of the stack with no layer, for an unknown cause. So the zero of these shifts is unsure by about that much, and those from the blank were mostly more negative than the measured ones.", "threshold_shift_of_all_cells_V": {"mean": -0.499, "standard_error": 0.071, "cells": 128, "mean_from_the_stack_with_no_layer": -0.234}, "r2SCAN": {"vacuum_step_hafnia_less_silica_eV": -0.942, "slab_gap_eV": 4.193, "highest_filled_state_shares": {"O": 0.95, "Si": 0.0, "Hf": 0.02, "Ac": 0.02, "Lu": 0.0}, "lowest_empty_state_shares": {"O": 0.45, "Si": 0.0, "Hf": 0.52, "Ac": 0.02, "Lu": 0.01}, "threshold_shift_V": 0.174, "largest_force_left_eV_per_angstrom": 0.193, "dopants": {"Ac": {"effective_coordination_number": 5.92, "oxygen_bond_angstrom": 2.556, "share_of_its_oxygens_on_Si": 0.48, "share_of_its_oxygens_on_Hf": 0.67}, "Lu": {"effective_coordination_number": 5.28, "oxygen_bond_angstrom": 2.22, "share_of_its_oxygens_on_Si": 0.08, "share_of_its_oxygens_on_Hf": 0.92}}, "Si_O_Si_bridges": 42, "oxygens_on_one_Si": 12, "O_O_bonds": 0}, "structure_from_the_learned_potentials": {"cell_angstrom": [10.5, 10.5, 30.0], "elements": "O Si Si O O Si Si O O Si O O O O O O Si Si O O O O O Si O O O O O Si O O Si Si Si O O O O O Si O Si O O Si O Si O O O O O O Si Si Si O Si O Si O O O O O Si Si Si O O O O O Hf O O O O O Hf O Hf O Hf O O O O Hf O O O O O Hf O Hf Hf O Hf O O Hf Hf O O O O Hf O O Hf O O Hf Hf O Hf Hf O Hf Hf O O O Hf O O O O Hf O Hf O O Hf Hf O O O O O O O O O O Ac Ac O Lu O O O Lu Ac Ac O Ac O Ac O O", "tags": "10001001011011011111001100001111101001110010110010011001110010110010011122221221212122121122222112222121121211221221121211111121211221122211111111111111111111111111", "positions_angstrom": [[1.865, 3.066, 11.08], [0.858, 0.258, 6.691], [0.683, 7.931, 6.343], [0.767, 7.976, 7.974], [8.708, 2.928, 13.476], [5.648, 7.048, 6.598], [1.409, 3.101, 6.756], [2.063, 5.602, 10.749], [6.904, 7.275, 5.546], [2.135, 0.226, 10.943], [10.4, 9.149, 12.528], [8.52, 2.298, 8.219], [2.814, 0.116, 12.384], [4.685, 8.095, 12.386], [2.857, 6.079, 8.063], [0.544, 0.681, 11.103], [1.581, 4.469, 11.877], [6.803, 0.121, 10.791], [7.964, 4.945, 11.901], [2.037, 9.21, 10.257], [10.346, 3.455, 6.498], [1.143, 9.414, 5.809], [7.609, 3.37, 15.919], [9.898, 10.024, 11.24], [4.306, 6.373, 5.942], [8.108, 4.556, 6.997], [7.948, 8.412, 7.63], [8.141, 2.042, 5.746], [8.318, 10.378, 11.476], [7.754, 2.669, 9.589], [8.839, 2.822, 10.786], [9.399, 7.073, 11.493], [5.202, 6.828, 11.583], [8.178, 8.204, 6.01], [5.146, 5.536, 14.226], [1.36, 10.481, 8.214], [1.685, 6.778, 5.815], [3.03, 1.247, 9.982], [6.469, 9.496, 9.659], [0.788, 6.854, 13.449], [8.206, 0.493, 6.299], [6.148, 6.028, 7.746], [9.03, 3.741, 12.118], [6.993, 0.261, 7.394], [2.412, 4.324, 13.239], [9.96, 7.582, 12.939], [1.627, 2.932, 8.343], [8.802, 3.104, 6.822], [9.961, 9.27, 9.803], [5.395, 8.51, 7.327], [6.852, 3.969, 9.248], [5.856, 0.193, 12.069], [4.449, 6.456, 10.182], [9.749, 0.4, 6.813], [2.838, 5.842, 6.469], [2.559, 2.78, 9.646], [8.119, 6.269, 10.966], [6.771, 7.114, 11.241], [6.639, 9.308, 8.062], [1.596, 1.596, 6.123], [8.994, 2.903, 15.121], [2.412, 4.269, 6.183], [5.027, 5.538, 12.587], [6.714, 1.541, 10.041], [9.667, 7.594, 5.82], [8.064, 9.692, 5.304], [3.25, 5.556, 9.584], [0.899, 9.18, 9.064], [7.376, 5.182, 8.314], [8.318, 6.005, 9.366], [10.485, 4.434, 12.138], [3.684, 3.957, 9.49], [4.571, 6.621, 22.884], [4.241, 8.37, 24.695], [3.092, 10.121, 24.269], [7.049, 4.871, 24.649], [10.395, 2.714, 18.445], [9.494, 8.374, 24.692], [7.092, 10.124, 22.69], [8.732, 0.02, 18.882], [0.428, 1.371, 23.163], [8.398, 6.734, 18.452], [5.685, 4.87, 23.171], [0.045, 8.972, 20.944], [3.095, 3.121, 24.267], [1.797, 4.876, 24.645], [7.245, 8.459, 16.258], [7.098, 6.615, 22.688], [6.158, 2.948, 18.685], [10.12, 3.081, 20.299], [4.568, 3.121, 22.876], [4.567, 10.124, 22.885], [9.819, 6.625, 22.879], [1.796, 1.371, 24.635], [9.493, 4.876, 24.696], [1.633, 10.045, 20.311], [4.751, 9.143, 15.054], [8.348, 6.621, 24.272], [5.683, 1.373, 23.174], [9.491, 1.367, 24.691], [8.346, 3.122, 24.277], [8.803, 7.663, 14.042], [1.843, 3.125, 22.683], [4.959, 4.64, 18.418], [4.28, 8.297, 19.479], [7.098, 3.122, 22.691], [6.064, 5.808, 17.291], [9.819, 3.125, 22.887], [8.496, 4.425, 20.32], [8.843, 10.179, 20.89], [9.812, 10.121, 22.874], [7.052, 8.371, 24.641], [5.737, 2.618, 16.065], [1.843, 10.118, 22.682], [1.847, 6.621, 22.683], [7.024, 3.096, 20.582], [4.545, 1.549, 19.367], [4.237, 1.376, 24.695], [1.429, 8.337, 17.428], [3.095, 6.62, 24.27], [3.958, 6.222, 19.124], [3.658, 10.429, 16.127], [5.394, 7.571, 16.497], [1.413, 10.474, 18.365], [5.825, 4.842, 20.847], [9.95, 8.817, 17.269], [0.434, 4.875, 23.168], [5.386, 8.031, 21.059], [1.8, 8.373, 24.639], [1.175, 6.536, 16.665], [5.966, 8.38, 18.365], [8.346, 10.12, 24.271], [7.049, 1.375, 24.65], [8.079, 8.662, 18.198], [3.691, 10.312, 19.967], [4.239, 4.867, 24.69], [0.432, 8.375, 23.164], [5.681, 8.372, 23.171], [4.835, 1.018, 17.416], [0.516, 1.233, 20.979], [10.044, 4.128, 15.416], [4.122, 3.772, 16.891], [3.678, 8.518, 17.344], [7.921, 8.554, 20.331], [5.963, 1.198, 14.756], [3.302, 1.553, 15.056], [0.653, 4.668, 21.007], [6.357, 6.493, 14.752], [8.649, 6.115, 16.065], [2.939, 5.112, 20.977], [3.585, 3.244, 19.566], [7.462, 6.454, 20.468], [5.709, 1.521, 20.98], [3.892, 6.277, 15.029], [5.218, 3.918, 14.514], [10.151, 0.824, 17.512], [4.291, 2.003, 12.984], [6.923, 9.422, 13.948], [2.149, 8.186, 19.483], [2.642, 8.338, 13.575], [8.515, 1.767, 20.817], [2.014, 4.569, 15.626], [1.919, 9.467, 15.74], [9.462, 1.454, 15.608]]}, "structure_after_r2SCAN": {"cell_angstrom": [10.5, 10.5, 30.0], "elements": "O Si Si O O Si Si O O Si O O O O O O Si Si O O O O O Si O O O O O Si O O Si Si Si O O O O O Si O Si O O Si O Si O O O O O O Si Si Si O Si O Si O O O O O Si Si Si O O O O O Hf O O O O O Hf O Hf O Hf O O O O Hf O O O O O Hf O Hf Hf O Hf O O Hf Hf O O O O Hf O O Hf O O Hf Hf O Hf Hf O Hf Hf O O O Hf O O O O Hf O Hf O O Hf Hf O O O O O O O O O O Ac Ac O Lu O O O Lu Ac Ac O Ac O Ac O O", "tags": "10001001011011011111001100001111101001110010110010011001110010110010011122221221212122121122222112222121121211221221121211111121211221122211111111111111111111111111", "positions_angstrom": [[1.634, 3.114, 10.987], [0.858, 0.258, 6.691], [0.683, 7.931, 6.343], [0.767, 7.976, 7.974], [8.456, 2.991, 13.398], [5.648, 7.048, 6.598], [1.409, 3.101, 6.756], [1.914, 5.652, 10.658], [6.904, 7.275, 5.546], [2.094, 0.254, 10.972], [10.339, 9.119, 12.523], [8.52, 2.298, 8.219], [2.767, 0.204, 12.408], [4.69, 8.204, 12.304], [2.857, 6.079, 8.063], [0.494, 0.669, 11.106], [1.44, 4.522, 11.792], [6.758, 0.165, 10.772], [7.852, 4.967, 11.804], [2.029, 9.24, 10.269], [10.346, 3.455, 6.498], [1.143, 9.414, 5.809], [7.348, 3.444, 15.858], [9.854, 10.003, 11.235], [4.306, 6.373, 5.942], [8.108, 4.556, 6.997], [7.948, 8.412, 7.63], [8.141, 2.042, 5.746], [8.276, 10.368, 11.42], [7.751, 2.672, 9.579], [8.835, 2.839, 10.762], [9.36, 7.067, 11.483], [5.153, 6.912, 11.512], [8.178, 8.204, 6.01], [4.976, 5.694, 14.161], [1.36, 10.481, 8.214], [1.685, 6.778, 5.815], [2.994, 1.303, 10.039], [6.432, 9.515, 9.646], [0.697, 6.817, 13.48], [8.206, 0.493, 6.299], [6.148, 6.028, 7.746], [8.918, 3.782, 12.082], [6.993, 0.261, 7.394], [2.388, 4.38, 13.068], [9.877, 7.558, 12.961], [1.627, 2.932, 8.343], [8.802, 3.104, 6.822], [9.957, 9.254, 9.792], [5.395, 8.51, 7.327], [6.852, 3.969, 9.248], [5.81, 0.322, 12.032], [4.359, 6.532, 10.142], [9.749, 0.4, 6.813], [2.838, 5.842, 6.469], [2.498, 2.809, 9.671], [8.076, 6.306, 10.919], [6.726, 7.158, 11.153], [6.639, 9.308, 8.062], [1.596, 1.596, 6.123], [8.728, 3.02, 15.037], [2.412, 4.269, 6.183], [4.938, 5.636, 12.515], [6.699, 1.551, 9.968], [9.667, 7.594, 5.82], [8.064, 9.692, 5.304], [3.18, 5.587, 9.594], [0.899, 9.18, 9.064], [7.376, 5.182, 8.314], [8.32, 6.027, 9.328], [10.37, 4.478, 12.176], [3.633, 3.988, 9.585], [4.092, 7.009, 22.67], [3.762, 8.758, 24.481], [2.613, 10.509, 24.055], [6.571, 5.259, 24.435], [10.095, 3.063, 18.288], [9.015, 8.762, 24.478], [6.613, 10.512, 22.476], [8.43, 0.396, 18.666], [-0.05, 1.759, 22.949], [8.241, 7.093, 18.381], [5.206, 5.258, 22.957], [-0.315, 9.282, 20.779], [2.616, 3.508, 24.053], [1.318, 5.264, 24.431], [6.992, 8.637, 16.193], [6.619, 7.003, 22.474], [5.737, 3.223, 18.484], [9.65, 3.467, 20.099], [4.089, 3.509, 22.662], [4.088, 10.512, 22.671], [9.341, 7.012, 22.666], [1.317, 1.759, 24.421], [9.014, 5.264, 24.482], [1.259, 10.371, 20.188], [4.56, 9.174, 14.949], [7.869, 7.009, 24.058], [5.204, 1.761, 22.96], [9.012, 1.755, 24.477], [7.868, 3.51, 24.064], [8.674, 7.633, 14.006], [1.364, 3.513, 22.469], [4.614, 5.0, 18.309], [4.004, 8.832, 19.28], [6.62, 3.51, 22.477], [5.93, 5.977, 17.199], [9.34, 3.513, 22.673], [8.032, 4.751, 19.992], [8.489, 10.612, 20.669], [9.334, 10.509, 22.66], [6.573, 8.759, 24.427], [5.401, 2.855, 16.113], [1.364, 10.506, 22.468], [1.368, 7.009, 22.469], [6.569, 3.488, 20.381], [4.0, 2.014, 19.242], [3.758, 1.764, 24.481], [1.259, 8.702, 17.221], [2.616, 7.008, 24.056], [3.745, 6.754, 18.663], [3.594, 10.772, 15.845], [5.129, 7.786, 16.474], [1.177, 10.813, 18.262], [5.354, 5.235, 20.56], [9.791, 9.19, 17.137], [-0.045, 5.263, 22.954], [5.03, 8.398, 20.879], [1.321, 8.761, 24.426], [1.104, 6.848, 16.668], [5.792, 8.476, 18.344], [7.868, 10.508, 24.057], [6.57, 1.763, 24.436], [7.92, 8.974, 18.01], [3.302, 10.721, 19.913], [3.761, 5.255, 24.476], [-0.046, 8.763, 22.95], [5.202, 8.76, 22.957], [4.395, 1.316, 17.386], [0.014, 1.541, 20.771], [9.757, 4.258, 15.312], [3.824, 4.083, 16.773], [3.531, 9.04, 17.258], [7.592, 8.982, 20.152], [5.426, 1.247, 14.916], [2.949, 1.953, 14.97], [0.127, 5.071, 20.813], [6.155, 6.689, 14.675], [8.291, 6.152, 16.095], [2.258, 5.972, 20.443], [3.141, 3.78, 19.413], [6.871, 6.978, 20.165], [5.21, 1.945, 20.795], [3.695, 6.42, 14.908], [5.085, 4.094, 14.481], [9.934, 1.132, 17.387], [4.116, 2.268, 12.92], [6.688, 9.261, 13.775], [1.908, 8.474, 19.432], [2.536, 8.423, 13.494], [8.04, 2.144, 20.612], [1.739, 4.793, 15.425], [1.825, 9.702, 15.518], [9.222, 1.575, 15.48]]}, "run_times": ["melt and quench of 2 cells with the learned potential PET-MAD, 64 runs (164 atoms): 3,224 to 7,169 s each on 4 vCPUs (AMD EPYC, Intel Xeon).", "r²SCAN relaxation, 128 runs (164 atoms): 343 to 2,541 s each on 16 vCPUs (AMD EPYC, Intel Xeon).", "HSE06 single point, 4 runs (164 atoms): 760 to 2,092 s each on 16 vCPUs (AMD EPYC, Intel Xeon)."]}